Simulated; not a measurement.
{"formula": "Ba2ZnIn3Ga4", "space_group": "P-4m2", "property": "orbital make-up of the electronic states", "method": {"name": "r²SCAN, with Löwdin's projections of the states", "program": "our DFT code", "known_error": "In our tests on 61 crystals, our DFT code and VASP agreed within 0.05 eV on a centre and 1 point on a share nine times in ten, but another choice of orbitals often changes a share by 10 to 60% of itself, and typically moves a centre by 0.1 eV, or by 0.3 for an early metal's d and 0.7 for a metal's p."}, "notes": ["Our DFT code projects the states on free atoms' orbitals, made orthogonal by Löwdin's method, and our own script averages over energy, so counts and shares are approximate.", "A shell's centre is the mean energy of the middle 80% of its filled states, over all its element's atoms, and its marks are the means around their 10% and 90% points. Its count includes its share of the bonds, so a formally empty shell has one too.", "In our tests against measurement (in arXiv:1505.05245 and arXiv:2007.11150), r²SCAN put the d states of Zn and Cd 1.6 to 3.2 eV too high.", "Energies are from the Fermi level, and states are counted down to −17 eV. A shell may have gaps between its marks, so its centre is a mean and needn't be a level. Weight in a distant band can pull a mark far out, and the centre too.", "Densities of states are of both spins, and are converged to about 5%, except beside narrow peaks and in dips. Those at the Fermi level are averaged over about 0.1 eV, so beside a steep edge they take in its tail.", "The rest of the states lies in shells that aren't named, such as most elements' outer s, or in no orbital, as between the atoms. Most metals' empty p shells aren't projected on, so their neighbours' counts and shares take in part of that weight.", "The empty d shell of Ba is projected on for the shares, and not for the counts.", "The d shell of Ba is wide enough to take in part of the neighbours' states, so its weight at the Fermi level can be too high.", "These states are calculated without spin–orbit coupling, which would split Ba 5p and In 5p."], "values": {"filled_shells": {"Ba 5p": {"electrons_per_atom": 5.9, "centre_eV": -13.79, "lower_mark_eV": -13.9, "upper_mark_eV": -13.1}, "Zn 3d": {"electrons_per_atom": 10.0, "centre_eV": -7.27, "lower_mark_eV": -7.5, "upper_mark_eV": -7.0}, "In 5s": {"electrons_per_atom": 1.1, "centre_eV": -5.93, "lower_mark_eV": -8.8, "upper_mark_eV": -2.5}, "In 5p": {"electrons_per_atom": 2.3, "centre_eV": -3.15, "lower_mark_eV": -8.3, "upper_mark_eV": -0.7}, "Ga 4s": {"electrons_per_atom": 1.2, "centre_eV": -6.15, "lower_mark_eV": -8.8, "upper_mark_eV": -2.2}, "Ga 4p": {"electrons_per_atom": 2.5, "centre_eV": -2.63, "lower_mark_eV": -7.6, "upper_mark_eV": -0.5}}, "states_at_the_fermi_level_per_eV_per_atom": 0.35, "mean_states_per_eV_per_atom_in_ranges_from_the_fermi_level": {"−1.5 to 0 eV": 0.45, "−0.3 to 0 eV": 0.32, "0 to 0.3 eV": 0.26, "0 to 1.5 eV": 0.31}, "shares_at_the_fermi_level_percent": {"Ga 4p": 43, "In 5p": 20, "Ba 5d": 19, "Ga 4s": 7, "In 5s": 3, "the rest": 8}, "states_at_the_fermi_level_per_eV_per_atom_of_its_element": {"Ba 5d": 0.32, "Zn 3d": 0.01, "In 5s": 0.034, "In 5p": 0.24, "Ga 4s": 0.057, "Ga 4p": 0.37}}, "structure": {"cell": {"a": 4.71, "c": 11.353}, "sites": [["Ba", "2g", 0, 0.5, 0.2473], ["Zn", "1a", 0, 0, 0], ["In", "1b", 0.5, 0.5, 0], ["In", "2g", 0, 0.5, 0.6322], ["Ga", "1c", 0.5, 0.5, 0.5], ["Ga", "1d", 0, 0, 0.5], ["Ga", "2g", 0, 0.5, 0.8737]], "relaxed_in": "r²SCAN", "starting_structure": "a calculated one from the Alexandria database"}, "ground_state": {"method": "r²SCAN", "program": "our DFT code", "energy_above_hull_meV_per_atom": 41, "magnetic_order": "none"}, "notes_on_the_results": {"notes": ["Within 1.5 eV of the Fermi level the density of states, per eV and atom and averaged over about 0.1 eV, is highest (0.60) at −1.00 eV. It stays above half of that from −2.63 to +0.08 eV, which reaches beyond those 1.5 eV. Within 1.5 eV of the Fermi level it is lowest (0.14) at +0.35 eV."]}, "run_times": {"this_property": ["Our DFT code, r²SCAN single point with density of states, 2 runs (10 atoms, 192 k-points, 1,176-point k-mesh for the density of states): 37 to 39 s each on 16 vCPUs (AMD EPYC).", "Of these, the runs added for the analysis of the shells (methods run: r²SCAN) used 9.9 vCPU-minutes.", "Of these, the runs added for the analysis of the Fermi level (methods run: r²SCAN) used 10 vCPU-minutes.", "A calculation may also rest on runs that weren't added for it."]}}